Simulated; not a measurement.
{"formula": "Sr4MoO6", "space_group": "C2/c", "property": "surface energy and band edges", "of": {"face": "(1 1 -1)", "termination": "Sr2O2, with Sr at 0.38 Å beneath it as cut"}, "method": {"name": "r²SCAN+U (U = 2.7 eV on Mo) on a slab, with HSE06 for the band edges that are marked so", "program": "dft", "known_error": "Magnets with a gap are untested, and on ten faces of other crystals ionisation energies were on average 0.8 eV too low in r²SCAN and 0.4 eV off in HSE06, and up to 1.7 and 1.1 too low. No slab in those tests had a U."}, "notes": ["The slab was started in the crystal's magnetic order, and no other was tried at the face.", "The moments are sizes, for each element's outermost atoms, however deep those lie. Each is within a sphere whose radius is about 0.4 of its atom's shortest bond, so a change in that bond at the face changes the value by that alone.", "The cut breaks 23.7 Sr–O (2.57 to 2.88 Å) bonds per nm², for the two new faces together.", "The slab is bare and stoichiometric. A learned potential (PET-OMat) chose its cut and starting positions, from which r²SCAN+U relaxed it, with its middle held. A reconstruction may have been missed.", "The remaining notes are on the crystal's structure and ground state.", "The gap in r²SCAN+U may be too narrow, but a U on Mo or W can also open a gap in a crystal that is really a metal.", "r²SCAN+U can choose the wrong magnetic order, or give one to a crystal that really has none.", "With a U, an order of the d orbitals can distort a crystal far more than it really does."], "caution": "Some of these results are doubtful; see the notes after them.", "structure": {"cell": {"a": 9.763, "b": 9.765, "c": 7.01, "beta": 90.74}, "sites": [["Sr", "4e", 0, 0.1109, 0.25], ["Sr", "4e", 0, 0.745, 0.25], ["Sr", "8f", 0.1823, 0.4289, 0.3886], ["Mo", "4c", 0.25, 0.25, 0], ["O", "8f", 0.0735, 0.3547, 0.0588], ["O", "8f", 0.135, 0.0826, 0.9301], ["O", "8f", 0.2415, 0.3184, 0.7127]], "relaxed_in": "r²SCAN+U (U = 2.7 eV on Mo)", "starting_structure": "a calculated one from the Alexandria database", "slab": {"atoms": 220, "thickness_A": 24.7, "surface_cell": {"a": 11.95, "b": 12.02, "gamma": 109.6}}}, "values": {"surface_energy_J_per_m2": 0.86, "ionisation_energy_eV": 2.44, "electron_affinity_eV": 0.93, "ionisation_energy_hse06_eV": 2.36, "electron_affinity_hse06_eV": 0.55, "gap_at_face_eV": 1.51, "tensile_surface_stress_averaged_over_directions_N_per_m": -0.2, "outer_atoms_move_out_from_slab_middle_A": {"O": -0.1, "Sr": -0.27}, "moment_within_spheres_of_topmost_atoms_μB": {"Mo": 1.02}, "their_moment_within_spheres_in_the_crystal_μB": {"Mo": 1.09}}, "ground_state": {"method": "r²SCAN+U", "program": "dft", "energy_above_hull_meV_per_atom": 27, "magnetic_order": "antiferromagnetic"}, "notes_on_the_results": {"notes": ["In HSE06 the crystal and the slab may have their open shells in different states, so its band edges are less sure.", "In the slab's middle, the orbitals that have a U started from the crystal's own filling. Near its faces they went on from a thinner slab's, which had started from that too. The free atoms were slightly shaken. Some or all of the outer Mo ions ended in another filling than the crystal's. The outer ions' other fillings weren't searched, and one may lie lower.", "The remaining notes are on the crystal's structure and ground state.", "The crystal's relaxation began in space group R-3c with 22 atoms in the primitive cell, and didn't keep that symmetry."]}, "run_times": {"this_property": ["The learned potential PET-OMat, first guess at the structure, which DFT may not use (44 atoms): 8 s on 4 vCPUs (AMD EPYC).", "The learned potential PET-OMat, screening and relaxations of candidate slabs, 6 runs: from 10 s (at most 96 atoms) to 8.6 min (at most 200 atoms, 9 faces) on 16 vCPUs (AMD EPYC), summing to 20 min.", "r²SCAN+U relaxation in a fixed cell, 9 runs (spin-polarised): from 99 s (44 atoms, 24 k-points, 6 steps) to 19 min (132 atoms, 4 k-points, cell with vacuum, 9 steps) on 16 vCPUs (AMD EPYC), summing to 68 min.", "r²SCAN+U relaxation in a fixed cell (220 atoms, 4 k-points, spin-polarised, cell with vacuum, 6 steps): 9.5 min on 32 vCPUs (AMD EPYC).", "r²SCAN+U single point, 16 runs (spin-polarised): from 14 s (44 atoms, 36 k-points) to 18 min (132 atoms, 9 k-points, cell with vacuum) on 16 vCPUs (AMD EPYC), summing to 65 min.", "r²SCAN+U single point with band energies, 4 runs (spin-polarised): from 9 s (44 atoms, 12 k-points, bands at 1 k-point) to 22 min (220 atoms, 4 k-points, bands at 14 k-points, cell with vacuum) on 16 vCPUs (AMD EPYC), summing to 43 min.", "HSE06 single point with band energies, 2 runs (44 atoms, 12 k-points, bands at 2 k-points, spin-polarised): 74 to 78 s each on 32 vCPUs (AMD EPYC).", "PBEsol+U single point, 2 runs (44 atoms, 4 k-points, spin-polarised): 26 s each on 4 vCPUs (AMD EPYC).", "PBEsol+U search for the lowest filling of the orbitals (44 atoms, 4 k-points, spin-polarised, light settings): 5.9 min on 4 vCPUs (AMD EPYC).", "HSE06 single point (132 atoms, 2 k-points, spin-polarised, cell with vacuum): 3.4 h on 32 vCPUs (Intel Xeon).", "HSE06 single point, unfinished (88 atoms, 4 k-points, spin-polarised, cell with vacuum): 20 h on 32 vCPUs (AMD EPYC).", "Together these used 807 vCPU-hours.", "These runs were for 5 cuts of its faces together."]}}